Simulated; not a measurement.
{"formula": "ErPdSb", "space_group": "F-43m", "property": "the elastic constants, and the bulk, shear and Young's moduli, in a hybrid", "method": {"name": "small strains in a hybrid, starting from the crystal as relaxed in r²SCAN0", "program": "dft", "run_in": "r²SCAN0", "as_run": ["The DFT code strained the relaxed crystal in r²SCAN0. Its stresses are corrected for a coarse k-mesh by runs of r²SCAN."], "in_general": "The crystal is strained slightly along each independent direction, in the hybrid that relaxed it and its own magnetic order. Each cell's atoms are relaxed on a coarse k-mesh, and r²SCAN's change of stress on a fine one corrects for that, except in a magnetic or correlated insulator, or where a strain nearly closes r²SCAN's gap. The moduli are Hill's means at 0 K. The DFT code relaxes the crystal and each strained cell's atoms, and gives the stresses. Our own scripts combine them and fit the constants.", "caveats": ["Those differ slightly, which adds to the error of any difference between the runs, and can by itself fail a check.", "Our PAW files hold the 4f electrons of Er in the core, as those of a trivalent ion, so its 4f moments and levels are left out unless a method treats that shell by name."]}, "notes": ["The DFT code strained the relaxed crystal in r²SCAN0. Its stresses are corrected for a coarse k-mesh by runs of r²SCAN."], "structure": {"cell": {"a": 6.491}, "sites": [["Er", "4a", 0, 0, 0], ["Pd", "4c", 0.25, 0.25, 0.25], ["Sb", "4b", 0.5, 0.5, 0.5]], "relaxed_in": "r²SCAN0", "starting_structure": "a calculated one from the Materials Project"}, "values": {"bulk_modulus_in_GPa": 105, "shear_modulus_in_GPa": 54, "Young's_modulus_in_GPa": 139}, "notes_on_the_results": {"notes": ["Elastic constants in GPa (atoms relaxed under strains of about 1%): C₁₁ = 168, C₁₂ = 73.3, C₄₄ = 59.9.", "A polycrystal, by Hill's mean: bulk modulus 105 GPa, shear modulus 54.5 GPa, Young's modulus 139 GPa, Poisson's ratio 0.28.", "Held at the hybrid's lattice and not its own, and with its atoms relaxed, r²SCAN gives a bulk modulus of 106 GPa and a shear modulus of 51.6 GPa."]}, "run_times": {"this_calculation": ["r²SCAN relaxation in a fixed cell for the elastic constants (3 atoms, 16×16×16 k-mesh, 1 step): 30 s on 4 vCPUs (Intel Xeon).", "r²SCAN relaxation in a fixed cell for the elastic constants, 2 runs (3 atoms, 16×16×16 k-mesh, 3 steps): 38 to 39 s each on 16 vCPUs (AMD EPYC).", "r²SCAN0 relaxation in a fixed cell for the elastic constants, 2 runs (3 atoms, 5×5×5 k-mesh, 3 steps): 46 to 75 s each on 16 vCPUs.", "r²SCAN single point for the elastic constants, 2 runs (3 atoms, 5×5×5 k-mesh): 6 to 7 s each on 4 vCPUs (Intel Xeon).", "r²SCAN single point for the elastic constants, 2 runs (3 atoms, 16×16×16 k-mesh): 95 s to 1.8 min each on 4 vCPUs (Intel Xeon).", "Together these used 69 vCPU-minutes."]}}